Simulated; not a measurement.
{"formula": "Pd4Cu4Au", "space_group": "I4/mmm", "property": "plasma frequency and Fermi velocity", "method": {"name": "r²SCAN", "program": "The DFT code and BoltzTraP2 26.3.1", "known_error": "In our tests on 28 metals, its plasma frequencies missed the measured ones by 13% in the median and were mostly too high, most of all in the magnets Fe and FeSn, at 1.7 and 2.6 times the measured."}, "notes": ["BoltzTraP2 interpolated the bands from 997 irreducible k-points. The sums over the Fermi surface are at 300 K, without spin–orbit coupling. The plasma frequency is Drude's, unscreened. All electrons are taken to have one mean free path λ, which isn't calculated. Correlations that make electrons heavier are left out."], "values": {"plasma_frequency_eV": 6.41, "rms_fermi_velocity_1e5_m_per_s": 6.86, "resistivity_times_mean_free_path_1e-16_ohm_m2": 9.01, "lowest_plasma_frequency_eV": 6.21, "highest_plasma_frequency_eV": 6.79, "resistivity_times_mean_free_path_along_best_axis_1e-16_ohm_m2": 8.03, "resistivity_times_mean_free_path_along_worst_axis_1e-16_ohm_m2": 9.6}, "structure": {"cell": {"a": 8.013, "c": 3.867}, "sites": [["Pd", "8h", 0.3289, 0.3289, 0], ["Cu", "8i", 0.3429, 0, 0], ["Au", "2a", 0, 0, 0]], "relaxed_in": "r²SCAN", "starting_structure": "a calculated one from the Alexandria database"}, "ground_state": {"method": "r²SCAN", "program": "dft", "energy_above_hull_meV_per_atom": 51, "magnetic_order": "none"}, "notes_on_the_results": {"notes": ["The plasma frequency is 6.21 eV in the ab plane and 6.79 along c, with a root mean square of 6.41. On their own k-mesh, these sums have 0.46 states per eV and atom at the Fermi level.", "The resistivity times λ is 9.60 × 10⁻¹⁶ Ω m² in the ab plane and 8.03 along c, with a harmonic mean of 9.01."]}, "run_times": {"this_property": ["r²SCAN single point with band energies, 2 runs (9 atoms, 360 k-points): 14 s (bands at 78 k-points) and 26 s (bands at 159 k-points) on 4 vCPUs (AMD EPYC).", "r²SCAN single point with band energies, 6 runs (9 atoms, 360 k-points): from 13 s to 19 s (both of those: bands at 320 k-points) on 16 vCPUs (AMD EPYC), summing to 1.8 min.", "BoltzTraP2, band interpolation and Boltzmann transport, 4 runs (9 atoms, 6 bands): from 15 s (159 irreducible k-points) to 25 s (997 irreducible k-points) on 4 vCPUs (Intel Xeon), summing to 72 s.", "Together these used 35 vCPU-minutes."]}}